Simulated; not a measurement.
{"formula": "Co5Ir3", "space_group": "Cmmm", "property": "Bader charges", "method": {"name": "r²SCAN, with Bader's analysis of the density", "program": "our DFT code", "known_error": "In our tests on over 100 crystals, our DFT code's and VASP's mean charges of an element differed by 0.01 e in the median, and by about 0.3 e at most, in perchlorates, where our DFT code's match a calculation with all the electrons."}, "notes": ["Sites are numbered by element in the order of the structure's list, and are given only where an element's atoms differ by 0.05 e or more.", "A Bader charge is not an oxidation state: in a salt it's usually smaller, and in an alloy it also counts how the atoms share the space.", "Our own script averages the atoms' charges, and gives any maximum of the density on a bond between two like atoms of a non-metal or metalloid to those atoms.", "Electrons between the atoms, as in an electride, count as an atom's unless the density has a maximum there.", "The values leave out spin–orbit coupling.", "The remaining notes are on the crystal's structure and ground state.", "r²SCAN puts the magnetic metals Cr, Fe and Co too low in energy beside many of their compounds, so one that has been made can seem unstable, most of all where that element is among its competing phases.", "The magnetic orders were compared without spin–orbit coupling, which is strong on Ir, and can change which is lowest.", "r²SCAN can give a metal moments that are too large, or that the real one lacks, and can choose the wrong order."], "caution": "The crystal's structure or ground state is in some doubt; see the notes after the results.", "structure": {"cell": {"a": 7.272, "b": 7.444, "c": 3.697}, "sites": [["Co", "2a", 0, 0, 0], ["Co", "4e", 0.25, 0.25, 0], ["Co", "4h", 0.2478, 0, 0.5], ["Ir", "2b", 0.5, 0, 0], ["Ir", "4j", 0, 0.2409, 0.5]], "relaxed_in": "r²SCAN", "starting_structure": "a calculated one from the Alexandria database"}, "values": {"mean_charges_e": {"Co": 0.38, "Ir": -0.63}, "charges_of_unlike_sites_e": {"Co1": 0.28, "Co2": 0.4, "Co3": 0.4, "Ir1": -0.52, "Ir2": -0.68}, "mean_basin_volumes_Å3": {"Co": 10.1, "Ir": 16.5}}, "ground_state": {"method": "r²SCAN", "program": "our DFT code", "energy_above_hull_meV_per_atom": 61, "magnetic_order": "ferromagnetic"}, "notes_on_the_results": {"notes": ["The remaining notes are on the crystal's structure and ground state.", "Another structure of this formula, one from Alexandria in space group C2/c, lies 27 meV per atom below the crystal."]}, "run_times": {"this_property": ["Our DFT code, r²SCAN single point with Bader charges (8 atoms, 900 k-points, spin-polarised): 45 s on 16 vCPUs (AMD EPYC)."]}}